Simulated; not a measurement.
{"formula": "RbSnSbTe3", "space_group": "P2_1/m", "property": "relaxed structure and formation energy", "method": {"name": "r²SCAN+rVV10", "program": "dft"}, "notes": ["A learned potential took the relaxation's first steps, and DFT finished it. No distortion of lower symmetry was looked for, except any that an order of spins or orbitals brings, so the crystal may be unstable against one.", "The values with spin–orbit coupling rest on a further run, with no atom moved. All the others leave it out.", "The hull is built from a list of measured and predicted phases of these elements, in the same method. Most of those were relaxed by a learned potential and then loosely by DFT, which in a few left the potential's cell as it was.", "A label such as Te1 counts that element's sites, in the structure's order.", "Our list of phases has no other structure of this formula, so none was compared.", "Without spin–orbit coupling, a narrow gap in r²SCAN+rVV10 of a compound of Sb, Te, Hg or Tl can be too wide as well as too narrow.", "With spin–orbit coupling a gap in r²SCAN+rVV10 is usually too narrow, so it needn't be nearer the real one than the gap without."], "structure": {"cell": {"a": 9.381, "b": 4.382, "c": 11.751, "beta": 109.91}, "sites": [["Rb", "2e", 0.2266, 0.25, 0.275], ["Sn", "2e", 0.1282, 0.25, 0.5524], ["Sb", "2e", 0.6337, 0.25, 0.1536], ["Te", "2e", 0.1192, 0.25, 0.7935], ["Te", "2e", 0.6076, 0.25, 0.8968], ["Te", "2e", 0.6501, 0.25, 0.4289]], "relaxed_in": "r²SCAN+rVV10", "before_relaxation": {"source": "a calculated one from the Alexandria database", "space_group": "P2_1/m", "cell": {"a": 9.571, "b": 4.441, "c": 12.038, "beta": 110.1}, "sites": [["Rb", "2e", 0.2286, 0.25, 0.2755], ["Sn", "2e", 0.1288, 0.25, 0.5565], ["Sb", "2e", 0.6343, 0.25, 0.1525], ["Te", "2e", 0.1214, 0.25, 0.7949], ["Te", "2e", 0.6029, 0.25, 0.897], ["Te", "2e", 0.6519, 0.25, 0.4227]]}}, "values": {"formation_energy_eV_per_atom": -0.497, "energy_above_hull_meV_per_atom": 12, "cohesive_energy_eV_per_atom": 2.93, "band_gap_eV": 0.83, "gap_is_direct": false, "least_direct_gap_eV": 0.88, "density_g_per_cm3": 5.18, "volume_Å3_per_atom": 37.85, "magnetic_order": "none", "formation_energy_with_spin_orbit_eV_per_atom": -0.488, "band_gap_with_spin_orbit_eV": 0.65, "least_direct_gap_with_spin_orbit_eV": 0.77, "dimensions_of_bonding": 3, "is_polar": false, "nearest_neighbours_Å": {"Sn–Te": 2.86, "Sb–Te": 2.94, "Rb–Te": 3.67}, "neighbours": {"Rb": "7 Te at 3.67 to 3.94 Å and 1 Sn at 3.68 Å", "Sn": "3 Te (1 at 2.86 and 2 at 2.98 Å), 2 Sn at 3.18 Å and 1 Rb at 3.68 Å", "Sb": "6 Te at 2.94 to 3.19 Å [SbTe₆ octahedron]", "Te1": "1 Sn at 2.86 Å, 2 Sb at 3.10 Å and 2 Rb at 3.77 Å", "Te2": "3 Sb (1 at 2.94 and 2 at 3.06 Å) and 2 Rb at 3.67 Å", "Te3": "2 Sn at 2.98 Å, 1 Sb at 3.19 Å and 3 Rb (1 at 3.76 and 2 at 3.94 Å)"}, "lowest_mixture_of_other_formulas": [{"formula": "Rb2SnTe3", "space_group": "Cmce", "share_of_atoms": 0.5, "formation_energy_eV_per_atom": -0.848, "structure_is_by_analogy": true}, {"formula": "SnSb6Te10", "space_group": "R-3m", "share_of_atoms": 0.315, "formation_energy_eV_per_atom": -0.151, "structure_is_by_analogy": true}, {"formula": "SnTe", "space_group": "Fm-3m", "share_of_atoms": 0.13, "formation_energy_eV_per_atom": -0.283, "structure_is_from": "the Materials Project"}, {"formula": "Sb", "share_of_atoms": 0.056}], "energy_above_that_mixture_meV_per_atom": 12}, "notes_on_the_results": {"notes": ["Through its 3 Te, Sn shares edges with 2 Sb, and corners with 2 Sn (Sn–Te–Sn 95°). Through its 6 Te, Sb shares edges with 2 Sn and 4 Sb. That count leaves out Rb.", "The formation energy is relative to bcc Rb, grey Sn, rhombohedral Sb and trigonal Te.", "The relaxed crystal is itself among the listed phases, one from Alexandria.", "No moments survive from a start with parallel spins.", "The band gap is indirect, from Γ to a point near k = (0.02, 0, −0.25). At their nearest, the two edges' k-points lie 0.14 Å⁻¹ apart. The least direct gap lies at a point near k = (0.02, 0, −0.17). Here k is in the reciprocal axes of the conventional cell."], "on_the_method": {"known_error": "On compounds with a large volume per atom in our tests, it missed measured formation enthalpies by 0.06 eV per atom and volumes by 1.7% on average. Its competing phases and elements may have used any of our builds. Put on one zero, their energies agreed within 0.13 meV per atom in nine of ten, but about one magnetic run in fifty ended in another state."}}, "run_times": {"relaxation_and_ground_state": ["The learned potential PET-MAD, first guess at the structure, which DFT may not use (12 atoms): 9 s on 4 vCPUs (AMD EPYC).", "r²SCAN+rVV10 single point, 2 runs (12 atoms): 24 s (30 k-points) and 42 s (18 k-points, spin-polarised) on 4 vCPUs (Intel Xeon).", "r²SCAN+rVV10 relaxation, 2 runs (12 atoms): 14 s (96 k-points, 2 steps) and 35 s (48 k-points, 9 steps) on 16 vCPUs (Intel Xeon).", "r²SCAN+rVV10 single point with band energies, 3 runs (12 atoms, 48 k-points): from 11 s (bands at 19 k-points) to 27 s (bands at 97 k-points) on 16 vCPUs (Intel Xeon), summing to 54 s.", "r²SCAN+rVV10+SOC single point with band energies, 2 runs (12 atoms, 30 k-points): 31 s (with a search for the band edges over many further k-points) and 40 s (bands at 16 k-points) on 16 vCPUs (Intel Xeon).", "Together these used 51 vCPU-minutes."]}}